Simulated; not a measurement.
{"formula": "SrPo(BO3)2", "space_group": "R-3", "property": "relaxed structure and formation energy", "method": {"name": "r²SCAN", "program": "our DFT code", "known_error": "On oxides and halides in our tests, it missed measured formation enthalpies by 0.07 eV per atom and volumes by 1% on average."}, "notes": ["A learned potential took the relaxation's first steps, and DFT finished it. No distortion of lower symmetry was looked for, except any that an order of spins or orbitals brings, so the crystal may be unstable against one.", "The values with spin–orbit coupling rest on a further run, with no atom moved. All the others leave it out. In our tests on six compounds, our DFT code and VASP differed by 0.01 eV per atom on average in the coupling's effect on the formation energy.", "The hull is built from a list of measured and predicted phases of these elements, in the same method. Most of those were relaxed by a learned potential and then loosely by DFT, which in a few left the potential's cell as it was.", "Without spin–orbit coupling, which lowers free atoms of Tl, Pb, Bi and Po, the cohesive energy is too high.", "The density takes Po's mass number as 209.", "Our list of phases has no other structure of this formula, so none was compared.", "Nearly all the compounds of Po from which the hull is built are copies of like elements' compounds, so a missing competing phase is likelier than usual.", "Polonium has no stable isotope, so this crystal is radioactive.", "Without spin–orbit coupling, the gap in r²SCAN of a compound of Pb, Bi or Po can be far wider than the real one, as it is in PbTe and Bi₂Te₃.", "With spin–orbit coupling a gap in r²SCAN is usually too narrow, so it needn't be nearer the real one than the gap without."], "values": {"formation_energy_eV_per_atom": -2.353, "energy_above_hull_meV_per_atom": 20, "cohesive_energy_eV_per_atom": 5.69, "band_gap_eV": 4.07, "gap_is_direct": false, "least_direct_gap_eV": 4.11, "density_g_per_cm3": 5.21, "volume_Å3_per_atom": 13.19, "magnetic_order": "none", "formation_energy_with_spin_orbit_eV_per_atom": -2.279, "band_gap_with_spin_orbit_eV": 3.09, "least_direct_gap_with_spin_orbit_eV": 3.13, "dimensions_of_bonding": 3, "is_polar": false, "nearest_neighbours_Å": {"B–O": 1.38, "Po–O": 2.24, "Sr–O": 2.53}, "neighbours": {"Sr": "6 O at 2.53 Å [SrO₆ octahedron, angles 85 to 95°]", "B": "3 O at 1.38 Å", "Po": "6 O at 2.24 Å [PoO₆ octahedron]", "O": "1 B at 1.38 Å, 1 Po at 2.24 Å (B–O–Po 124°) and 1 Sr at 2.53 Å"}, "lowest_mixture_of_other_formulas": [{"formula": "SrB2O4", "space_group": "P2_1/c", "share_of_atoms": 0.7, "formation_energy_eV_per_atom": -2.923, "structure_is_by_analogy": true}, {"formula": "PoO2", "space_group": "Pbca", "share_of_atoms": 0.3, "formation_energy_eV_per_atom": -1.09, "structure_is_by_analogy": true}], "energy_above_that_mixture_meV_per_atom": 20}, "structure": {"cell": {"a": 5.104, "c": 17.546}, "sites": [["Sr", "3a", 0, 0, 0], ["B", "6c", 0, 0, 0.2411], ["Po", "3b", 0, 0, 0.5], ["O", "18f", 0.0246, 0.2815, 0.2429]], "relaxed_in": "r²SCAN", "before_relaxation": {"source": "a guess, made by putting other elements into another crystal's structure, with its cell estimated from like compounds, by learned potentials and a fit to DFT's volumes", "space_group": "R-3", "cell": {"a": 5.136, "c": 17.547}, "sites": [["Sr", "3a", 0, 0, 0], ["B", "6c", 0, 0, 0.241], ["Po", "3b", 0, 0, 0.5], ["O", "18f", 0.0228, 0.279, 0.2434]]}}, "notes_on_the_results": {"notes": ["Through its 6 O, Sr shares corners with 6 B and 6 Po. Through its 3 O, B shares corners with 3 Sr and 3 Po. Through its 6 O, Po shares corners with 6 Sr and 6 B.", "The formation energy is relative to fcc Sr (ferromagnetic in r²SCAN, unlike the real metal; the moments lower that metal by about 8 meV per Sr atom), α-rhombohedral B, simple cubic Po and O₂ molecules.", "The SrB₂O₄ in the mixture lies 7 meV per atom below a measured form, which is in space group Pbcn (COD 2004652).", "The PoO₂ in the mixture lies 73 meV per atom below a measured form, which is in space group Fm-3m (COD 1534201).", "The relaxed crystal is itself among the listed phases, one built by analogy with a form of SrPbB₂O₆.", "No moments survive from a start with parallel spins.", "The band gap is indirect, from a point near k = (0.35, −0.07, 0.33) to the zone-boundary point k = (0.5, 0, 0.5). At their nearest, the two edges' k-points lie 0.28 Å⁻¹ apart. The least direct gap lies at the zone-boundary point k = (0.5, 0, 0.5). Here k is in the reciprocal axes of the conventional cell."]}, "run_times": {"relaxation_and_ground_state": ["The learned potential PET-MAD, first guess at the structure, which DFT may not use (10 atoms): 13 s on 4 vCPUs (AMD EPYC).", "Our DFT code, r²SCAN single point, 3 runs (10 atoms): from 5 s (4×4×4 k-mesh) to 17 s (81 k-points, spin-polarised) on 4 vCPUs (Intel Xeon), summing to 33 s.", "Our DFT code, r²SCAN relaxation (10 atoms, 81 k-points, 9 steps): 43 s on 4 vCPUs (Intel Xeon).", "Our DFT code, r²SCAN single point with band energies, 3 runs (10 atoms, 81 k-points): from 10 s (bands at 30 k-points) to 15 s (bands at 92 k-points) on 4 vCPUs (Intel Xeon), summing to 37 s.", "Our DFT code, r²SCAN+SOC single point with band energies, 2 runs (10 atoms, 4×4×4 k-mesh): 7 s (bands at 11 k-points) and 96 s (with a search for the band edges over many further k-points) on 16 vCPUs (Intel Xeon).", "Together these used 36 vCPU-minutes."]}}